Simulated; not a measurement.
{"formula": "BaRh6As4", "space_group": "P-6m2", "property": "plasma frequency and Fermi velocity", "method": {"name": "r²SCAN", "program": "The DFT code and BoltzTraP2 26.3.1", "known_error": "In our tests on 28 metals, its plasma frequencies missed the measured ones by 13% in the median and were mostly too high, most of all in the magnets Fe and FeSn, at 1.7 and 2.6 times the measured."}, "notes": ["BoltzTraP2 interpolated the bands from 629 irreducible k-points. The sums over the Fermi surface are at 300 K, without spin–orbit coupling. The plasma frequency is Drude's, unscreened. All electrons are taken to have one mean free path λ, which isn't calculated. Correlations that make electrons heavier are left out."], "structure": {"cell": {"a": 7.28, "c": 3.895}, "sites": [["Ba", "1a", 0, 0, 0], ["Rh", "3j", 0.5346, 0.4654, 0], ["Rh", "3k", 0.2042, 0.7958, 0.5], ["As", "1c", "1/3", "2/3", 0], ["As", "3k", 0.8054, 0.1946, 0.5]], "relaxed_in": "r²SCAN", "starting_structure": "a calculated one from the Open Quantum Materials Database"}, "values": {"plasma_frequency_eV": 3.18, "rms_fermi_velocity_1e5_m_per_s": 3.7, "resistivity_times_mean_free_path_1e-16_ohm_m2": 18.9, "lowest_plasma_frequency_eV": 3.15, "highest_plasma_frequency_eV": 3.24, "resistivity_times_mean_free_path_along_best_axis_1e-16_ohm_m2": 18.2, "resistivity_times_mean_free_path_along_worst_axis_1e-16_ohm_m2": 19.3}, "ground_state": {"method": "r²SCAN", "program": "dft", "energy_above_hull_meV_per_atom": 98, "magnetic_order": "none"}, "notes_on_the_results": {"notes": ["The plasma frequency is 3.15 eV in the ab plane and 3.24 along c, with a root mean square of 3.18. On their own k-mesh, these sums have 0.46 states per eV and atom at the Fermi level.", "The resistivity times λ is 19.3 × 10⁻¹⁶ Ω m² in the ab plane and 18.2 along c, with a harmonic mean of 18.9."]}, "run_times": {"this_property": ["r²SCAN single point with band energies (11 atoms, 360 k-points, bands at 56 k-points): 57 s on 4 vCPUs (Intel Xeon).", "r²SCAN single point with band energies, 6 runs (11 atoms, 360 k-points): from 17 s (bands at 108 k-points) to 45 s (bands at 320 k-points) on 16 vCPUs, summing to 3.1 min.", "BoltzTraP2, band interpolation and Boltzmann transport, 4 runs (11 atoms, 4 bands): from 2 s (56 irreducible k-points) to 5 s (629 irreducible k-points) on 4 vCPUs (AMD EPYC), summing to 14 s.", "Together these used 54 vCPU-minutes."]}}